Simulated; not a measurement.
{"formula": "Ga2AsP", "space_group": "I-42d", "property": "phonon spectrum", "method": {"name": "harmonic phonons by finite displacements in r²SCAN", "program": "The DFT code for the forces and phonopy 4.13 for the interpolation, with our own scripts for the force constants and sums", "known_error": "In our tests of r²SCAN on insulators without moments, the highest optical frequency at Γ, without any longitudinal shift, was typically 1.3% from the measured one (91 crystals) and the entropy at 298 K 1.2% (62), with nine in ten within about 6 and 4%, but one soft polar mode was 30% too low."}, "notes": ["The force constants are from frozen waves at 4 distinct wavevectors, on a superlattice that is at least 11 Å across.", "The LO–TO splitting is from Born charges and ε∞ found by perturbation theory with r²SCAN.", "The optical frequencies at Γ are without the shift of the longitudinal modes.", "The sums over the modes are given whether or not the crystal survives to each temperature, and leave out anharmonicity and thermal expansion.", "An instability between the calculated wavevectors could be missed, as could a weak one to a uniform strain.", "The Debye temperature is that of a Debye spectrum with the same mean frequency, and can lie far from the usual one, which rests on the sound waves.", "The dispersion's lines are in the reciprocal axes of the conventional cell, and run from Γ up to the wave that doubles the primitive cell. A point with * is interpolated, which is least sure for the lowest branches, and can make a real mode imaginary. At ζ = 0 the longitudinal modes have their shift for that direction.", "Wavevectors q are in the reciprocal axes of the conventional cell.", "The remaining notes are on the crystal's structure and ground state.", "The gap in r²SCAN is typically 20 to 30% too narrow, by our tests."], "structure": {"cell": {"a": 5.558, "c": 11.104}, "sites": [["Ga", "8d", 0.2621, 0.25, 0.125], ["As", "4a", 0, 0, 0], ["P", "4b", 0, 0, 0.5]], "relaxed_in": "r²SCAN", "starting_structure": "a calculated one from the Alexandria database"}, "values": {"has_imaginary_modes": false, "highest_frequency_cm-1": 383, "optical_frequencies_at_gamma_cm-1": [92, 92, 118, 118, 129, 132, 209, 210, 232, 232, 244, 245, 260, 264, 264, 339, 339, 357, 357, 369, 369], "highest_longitudinal_frequency_at_gamma_cm-1": 383, "frequencies_at_zone_boundary_cm-1": {"q = (1/2, 1/2, 0)": [72, 72, 73, 73, 87, 87, 121, 121, 179, 179, 224, 224, 248, 248, 253, 253, 265, 265, 346, 346, 353, 353, 371, 371], "q = (0, 0, 1)": [78, 78, 81, 81, 93, 93, 99, 99, 151, 151, 244, 244, 247, 247, 253, 253, 265, 265, 352, 352, 352, 352, 370, 370], "q = (1/2, 0, 1/2)": [80, 85, 96, 99, 100, 107, 129, 132, 150, 162, 198, 200, 240, 240, 254, 258, 260, 270, 344, 345, 357, 365, 370, 373]}, "dispersion_cm-1": {"(ζ, 0, 0)": {"ζ = 0": [0, 0, 0, 92, 92, 118, 118, 129, 132, 209, 210, 232, 233, 244, 245, 260, 264, 269, 339, 348, 357, 357, 369, 383], "ζ = 1/4*": [46, 55, 71, 97, 100, 109, 114, 127, 133, 201, 202, 230, 236, 239, 240, 257, 263, 270, 340, 347, 354, 361, 371, 381], "ζ = 1/2*": [79, 83, 92, 94, 106, 114, 123, 132, 145, 178, 179, 212, 231, 249, 252, 255, 262, 270, 345, 348, 353, 366, 369, 373], "ζ = 3/4*": [81, 86, 91, 93, 94, 102, 105, 114, 155, 157, 205, 230, 238, 254, 257, 261, 262, 265, 351, 351, 353, 360, 367, 368], "ζ = 1": [78, 78, 81, 81, 93, 93, 99, 99, 151, 151, 244, 244, 247, 247, 253, 253, 265, 265, 352, 352, 352, 352, 370, 370]}, "(ζ, ζ, 0)": {"ζ = 0": [0, 0, 0, 92, 92, 118, 118, 129, 132, 209, 210, 232, 233, 244, 245, 260, 264, 269, 339, 348, 357, 357, 369, 383], "ζ = 1/8*": [29, 37, 56, 92, 101, 112, 113, 129, 131, 206, 207, 234, 236, 238, 241, 259, 264, 269, 340, 348, 356, 358, 370, 382], "ζ = 1/4*": [54, 72, 86, 93, 97, 108, 112, 124, 127, 207, 209, 220, 235, 241, 243, 258, 264, 269, 341, 348, 354, 360, 370, 378], "ζ = 3/8*": [72, 77, 79, 87, 88, 94, 105, 128, 150, 201, 218, 219, 240, 246, 249, 257, 264, 267, 343, 346, 354, 357, 370, 373], "ζ = 1/2": [72, 72, 73, 73, 87, 87, 121, 121, 179, 179, 224, 224, 248, 248, 253, 253, 265, 265, 346, 346, 353, 353, 371, 371]}, "(0, 0, ζ)": {"ζ = 0": [0, 0, 0, 92, 92, 118, 118, 129, 132, 209, 210, 232, 232, 244, 245, 264, 264, 268, 339, 339, 357, 369, 369, 379], "ζ = 1/4*": [23, 23, 39, 93, 93, 115, 115, 124, 124, 215, 217, 229, 233, 233, 255, 263, 263, 268, 339, 339, 359, 368, 368, 378], "ζ = 1/2*": [45, 45, 77, 92, 92, 109, 109, 110, 112, 208, 227, 231, 237, 237, 260, 260, 261, 267, 342, 342, 362, 364, 364, 377], "ζ = 3/4*": [65, 65, 88, 88, 94, 100, 103, 103, 119, 182, 238, 242, 243, 243, 257, 257, 264, 266, 346, 346, 358, 358, 366, 374], "ζ = 1": [78, 78, 81, 81, 93, 93, 99, 99, 151, 151, 244, 244, 247, 247, 253, 253, 265, 265, 352, 352, 352, 352, 370, 370]}}, "density_of_states": {"bin_width_cm-1": 20, "percent_of_modes": [0, 0, 1, 6, 13, 9, 5, 1, 2, 4, 7, 4, 14, 9, 0, 0, 0, 14, 11, 0]}, "mean_frequency_cm-1": 216, "mean_frequency_by_element_cm-1": {"Ga": 178, "As": 191, "P": 316}, "debye_temperature_of_the_mean_frequency_K": 414, "widest_gap_cm-1": 68, "branch_groups": [{"branches": 18, "range_cm-1": [0, 271], "kinetic_energy_percent": {"Ga": 61, "As": 33}}, {"branches": 6, "range_cm-1": [339, 383], "kinetic_energy_percent": {"P": 81, "Ga": 18}}], "zero_point_energy_meV_per_atom": 40.2, "vibrational_free_energy_meV_per_atom": {"50 K": 40, "100 K": 37, "200 K": 22, "298 K": -4, "600 K": -122, "1000 K": -338}, "vibrational_entropy_J_per_K_mol_atoms": {"50 K": 2.6, "100 K": 8.8, "200 K": 20.3, "298 K": 28.8, "600 K": 45.3, "1000 K": 57.8}, "isochoric_heat_capacity_J_per_K_mol_atoms": {"50 K": 5.5, "100 K": 12.7, "200 K": 20.0, "298 K": 22.4, "600 K": 24.3, "1000 K": 24.7}, "isochoric_specific_heat_at_298_K_J_per_g_K": 0.366, "mean_on_site_force_constant_N_per_m": {"Ga": 162, "As": 189, "P": 198}, "rms_displacement_along_one_axis_at_298_K_Å": {"Ga": 0.087, "As": 0.081, "P": 0.08}, "rms_displacement_along_one_axis_at_0_K_Å": {"Ga": 0.042, "As": 0.039, "P": 0.047}, "rms_displacement_by_axis_at_298_K_Å": {"Ga": {"c": 0.087, "perpendicular to c": 0.087}, "As": {"c": 0.081, "perpendicular to c": 0.081}, "P": {"c": 0.08, "perpendicular to c": 0.081}}}, "ground_state": {"method": "r²SCAN", "program": "dft", "energy_above_hull_meV_per_atom": 3, "magnetic_order": "none"}, "notes_on_the_results": {"notes": ["The zone's boundary is listed only where a wave doubles the cell. The softest mode there has 57% of its kinetic energy on Ga and 36% on As.", "The remaining notes are on the crystal's structure and ground state.", "An estimate puts this formula's other structure higher. It rests on a stored DFT result in the DFT code's r²SCAN+rVV10, shifted by a fit to the scale of the DFT code's r²SCAN. Only the shift depends on a structure that a learned potential relaxed."]}, "run_times": {"this_property": ["r²SCAN single point, 9 runs (8 atoms, 128 k-points): 13 to 25 s each on 4 vCPUs (AMD EPYC), summing to 3.1 min.", "r²SCAN single point, 22 runs (16 atoms, 64 k-points): 9 to 16 s each on 16 vCPUs (AMD EPYC), summing to 4.7 min.", "r²SCAN DFPT permittivity and Born charges with their ground state (8 atoms, 5×5×5 k-mesh, 8×8×8 k-mesh for the density and further k-points of its own for the field's response): 27 s on 16 vCPUs (AMD EPYC).", "phonopy, phonon spectrum and thermal properties from given force constants (8 atoms): 2 s on 4 vCPUs (Intel Xeon).", "phonopy, phonon density of states from given force constants (8 atoms): 2 s on 4 vCPUs (Intel Xeon).", "phonopy, phonon dispersion from given force constants (8 atoms): 2 s on 4 vCPUs (Intel Xeon).", "Together these used 95 vCPU-minutes."]}}